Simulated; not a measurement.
{"formula": "LiAc2MoO6", "space_group": "P2_1/c", "property": "orbital make-up of the electronic states", "method": {"name": "r²SCAN+U (U = 2.7 eV on Mo), with Löwdin's projections of the states", "program": "our DFT code", "known_error": "In our tests on eleven compounds of Cr to Ni, VASP's U, which acts on other orbitals than our DFT code's, gave the d states 1 to 9 points more of the valence edge, in one made the lowest empty state another band's, and moved the d states' centre up by up to 0.4 eV and the anion's p down by up to 0.6 in the five where those were compared, while another choice of orbitals often changes a share by 10 to 60% of itself."}, "notes": ["Our DFT code projects the states on free atoms' orbitals, made orthogonal by Löwdin's method, and our own script averages over energy, so counts and shares are approximate.", "A shell's centre is the mean energy of the middle 80% of its filled states, over all its element's atoms, and its marks are the means around their 10% and 90% points. Its count includes its share of the bonds, so a formally empty shell has one too.", "What a shell has below the lowest energy that is counted, as in the 2s bands of N, O and F, is left out, so its count can be short.", "Energies are from the valence-band top, and states are counted down to −12 eV. A shell may have gaps between its marks, so its centre is a mean and needn't be a level. Weight in a distant band can pull a mark far out, and the centre too.", "The U lowers the filled states of the shell that it acts on and raises the empty ones, so these figures depend on its size.", "The shares of the highest filled and the lowest empty state are means over any states that are degenerate with them. Those within 0.3 eV can differ, since a flatter band nearby can outweigh that state.", "The rest of the states lies in shells that aren't named, such as most elements' outer s, or in no orbital, as between the atoms. Most metals' empty p shells aren't projected on, so their neighbours' counts and shares take in part of that weight.", "The d shell of Ac is wide enough to take in part of the neighbours' states, so its weight in the filled states can be too high.", "The f shell of Ac is empty in the free atom, so its count is mixed in from other states, and its weight in the filled states depends much on the projection.", "The values leave out spin–orbit coupling.", "The remaining notes are on the crystal's structure and ground state.", "The gap in r²SCAN+U may be too narrow, but a U on Mo or W can also open a gap in a crystal that is really a metal.", "r²SCAN+U can choose the wrong magnetic order, or give one to a crystal that really has none.", "A U can give moments to a compound with one d electron that really has none, as it does the metal SrVO₃, and VO₂, whose ions really pair."], "caution": "The crystal's structure or ground state is in some doubt; see the notes after the results.", "structure": {"cell": {"a": 5.724, "b": 5.634, "c": 9.977, "beta": 125.5}, "sites": [["Li", "2a", 0, 0, 0], ["Ac", "4e", 0.2504, 0.0293, 0.7466], ["Mo", "2d", 0.5, 0, 0.5], ["O", "4e", 0.1918, 0.0056, 0.2585], ["O", "4e", 0.2598, 0.71, 0.0348], ["O", "4e", 0.3303, 0.2329, 0.0351]], "relaxed_in": "r²SCAN+U (U = 2.7 eV on Mo)", "starting_structure": "a guess, made by putting other elements into another crystal's structure, and relaxing or resizing it with learned potentials"}, "values": {"filled_shells": {"Ac 6d": {"electrons_per_atom": 1.0, "centre_eV": -4.21, "lower_mark_eV": -5.8, "upper_mark_eV": -2.5}, "Ac 5f": {"electrons_per_atom": 0.4, "centre_eV": -3.64, "lower_mark_eV": -5.5, "upper_mark_eV": -2.3}, "Mo 4d": {"electrons_per_atom": 3.4, "centre_eV": -5.04, "lower_mark_eV": -6.2, "upper_mark_eV": -0.9}, "O 2p": {"electrons_per_atom": 4.8, "centre_eV": -3.61, "lower_mark_eV": -5.6, "upper_mark_eV": -2.2}}, "shares_within_0.3_eV_of_the_valence_band_top_percent": {"Mo 4d": 46, "O 2p": 44, "Ac 6d": 5, "Ac 5f": 2, "the rest": 3}, "shares_within_0.3_eV_of_the_conduction_band_bottom_percent": {"Mo 4d": 64, "O 2p": 25, "Ac 6d": 5, "Ac 5f": 2, "the rest": 3}, "shares_of_the_highest_filled_state_percent": {"O 2p": 48, "Mo 4d": 45, "Ac 6d": 2, "Ac 5f": 2, "the rest": 3}, "shares_of_the_lowest_empty_state_percent": {"Mo 4d": 66, "O 2p": 21, "Ac 6d": 9, "Ac 5f": 1, "the rest": 3}, "other_spins_edge_below_the_valence_band_top_eV": 1.92, "other_spins_edge_above_the_conduction_band_bottom_eV": 0.44, "top_and_bottom_have_opposite_spins": false}, "ground_state": {"method": "r²SCAN+U", "program": "our DFT code", "energy_above_hull_meV_per_atom": 0, "magnetic_order": "ferromagnetic"}, "notes_on_the_results": {"notes": ["The remaining notes are on the crystal's structure and ground state.", "The electrons with a U may settle in several states, and this is the lowest that a search found in this cell."]}, "run_times": {"this_property": ["Our DFT code, r²SCAN+U single point with density of states (20 atoms, 75 k-points, 700-point k-mesh for the density of states, spin-polarised): 3.0 min on 16 vCPUs (Intel Xeon)."]}}